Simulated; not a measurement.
{"formula": "YZrNi2", "space_group": "P2_1/m", "property": "orbital make-up of the electronic states", "method": {"name": "r²SCAN, with Löwdin's projections of the states", "program": "our DFT code", "known_error": "In our tests on 61 crystals, our DFT code and VASP agreed within 0.05 eV on a centre and 1 point on a share nine times in ten, but another choice of orbitals often changes a share by 10 to 60% of itself, and typically moves a centre by 0.1 eV, or by 0.3 for an early metal's d and 0.7 for a metal's p."}, "notes": ["Our DFT code projects the states on free atoms' orbitals, made orthogonal by Löwdin's method, and our own script averages over energy, so counts and shares are approximate.", "A shell's centre is the mean energy of the middle 80% of its filled states, over all its element's atoms, and its marks are the means around their 10% and 90% points. Its count includes its share of the bonds, so a formally empty shell has one too.", "Energies are from the Fermi level, and states are counted down to −12 eV, or −17 for Y 4d and Zr 4d. A shell may have gaps between its marks, so its centre is a mean and needn't be a level. Weight in a distant band can pull a mark far out, and the centre too.", "Densities of states are of both spins, and are converged to about 5%, except beside narrow peaks and in dips. Those at the Fermi level are averaged over about 0.1 eV, so beside a steep edge they take in its tail.", "The rest of the states lies in shells that aren't named, such as most elements' outer s, or in no orbital, as between the atoms. Most metals' empty p shells aren't projected on, so their neighbours' counts and shares take in part of that weight.", "The d shell of Y is wide enough to take in part of the neighbours' states, so its weight in the filled states and at the Fermi level can be too high."], "values": {"filled_shells": {"Y 4d": {"electrons_per_atom": 2.2, "centre_eV": -1.91, "lower_mark_eV": -3.8, "upper_mark_eV": -0.3}, "Zr 4d": {"electrons_per_atom": 3.2, "centre_eV": -2.31, "lower_mark_eV": -3.9, "upper_mark_eV": -0.3}, "Ni 3d": {"electrons_per_atom": 8.8, "centre_eV": -2.08, "lower_mark_eV": -3.1, "upper_mark_eV": -1.2}}, "states_at_the_fermi_level_per_eV_per_atom": 0.68, "mean_states_per_eV_per_atom_in_ranges_from_the_fermi_level": {"−1.5 to 0 eV": 1.08, "−0.3 to 0 eV": 0.77, "0 to 0.3 eV": 0.62, "0 to 1.5 eV": 0.86}, "shares_at_the_fermi_level_percent": {"Zr 4d": 33, "Y 4d": 26, "Ni 3d": 21, "the rest": 20}, "states_at_the_fermi_level_per_eV_per_atom_of_its_element": {"Y 4d": 0.7, "Zr 4d": 0.91, "Ni 3d": 0.28}}, "structure": {"cell": {"a": 5.126, "b": 4.277, "c": 7.016, "beta": 108.77}, "sites": [["Y", "2e", 0.2255, 0.25, 0.4269], ["Zr", "2e", 0.2173, 0.25, 0.9366], ["Ni", "2e", 0.6521, 0.25, 0.2483], ["Ni", "2e", 0.6593, 0.25, 0.8245]], "relaxed_in": "r²SCAN", "starting_structure": "a calculated one from the Alexandria database"}, "ground_state": {"method": "r²SCAN", "program": "our DFT code", "energy_above_hull_meV_per_atom": 7, "magnetic_order": "none"}, "notes_on_the_results": {"notes": ["Within 1.5 eV of the Fermi level the density of states, per eV and atom and averaged over about 0.1 eV, is highest (3.47) at −1.45 eV. It stays above half of that from −2.83 to −1.27 eV, which reaches beyond those 1.5 eV. Within 1.5 eV of the Fermi level it is lowest (0.48) at −1.00 eV."]}, "run_times": {"this_property": ["Our DFT code, r²SCAN single point with density of states (8 atoms, 384 k-points, 2,100-point k-mesh for the density of states): 40 s on 16 vCPUs (AMD EPYC)."]}}